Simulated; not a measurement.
{"formula": "LiVOF4", "space_group": "P2_1/c", "property": "spin–orbit splittings at the band edges", "method": {"name": "r²SCAN with spin–orbit coupling", "program": "dft", "known_error": "In our tests on 11 semiconductors with no atom heavier than tellurium, r²SCAN's split-off energies were typically 5% under the measured ones (in Carrier and Wei, arXiv:cond-mat/0403409), while its gaps are usually too narrow, and its spin splittings have had only one test against measurement (Sakano et al., arXiv:1205.3005)."}, "notes": ["The bands, and so the gap, were made self-consistent with spin–orbit coupling, with no atom moved.", "The crystal has an inversion, which with time reversal keeps every level twofold, so no band's spins are split.", "Coordinates of k are in the reciprocal axes of the conventional cell.", "The remaining notes are on the crystal's structure and ground state.", "In a chromate or an alkali metal's vanadate, the gap in r²SCAN can be too wide, as four were by 15 to 23% in our tests."], "values": {"r²SCAN_gap_without_the_coupling_eV": 3.72, "r²SCAN_gap_with_the_coupling_eV": 3.72, "valence_top_at": "near k = (0.5, 0, −0.33)", "conduction_bottom_at": "near k = (0, 0.25, 0)", "valence_spin_splitting_meV": 0, "valence_spin_splitting_coefficient_α_eV_Å": 0, "conduction_spin_splitting_meV": 0, "conduction_spin_splitting_coefficient_α_eV_Å": 0}, "structure": {"cell": {"a": 5.339, "b": 4.831, "c": 12.355, "beta": 99.83}, "sites": [["Li", "4e", 0.1587, 0.2022, 0.3633], ["V", "4e", 0.3185, 0.172, 0.1387], ["O", "4e", 0.1483, 0.5845, 0.5989], ["F", "4e", 0.0906, 0.1142, 0.6968], ["F", "4e", 0.2704, 0.1139, 0.5189], ["F", "4e", 0.3761, 0.5689, 0.3861], ["F", "4e", 0.4225, 0.0612, 0.2857]], "relaxed_in": "r²SCAN", "starting_structure": "a guess, made by putting other elements into another crystal's structure, and relaxing or resizing it with learned potentials"}, "ground_state": {"method": "r²SCAN", "program": "dft", "energy_above_hull_meV_per_atom": 0, "magnetic_order": "none"}, "notes_on_the_results": {"notes": ["Without the coupling, neither edge is a threefold level that lies clear of the other bands, so no split-off energy is given."]}, "run_times": {"this_property": ["r²SCAN+SOC single point with band energies (28 atoms, 32 k-points, with a search for the band edges over many further k-points): 21 s on 16 vCPUs (Intel Xeon)."]}}